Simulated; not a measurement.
{"formula": "BaF2", "space_group": "P-62m", "property": "band gap under pressure", "method": {"name": "r²SCAN, from cells of slightly less and more volume with the shape and atoms relaxed, at 0 K", "program": "dft", "known_error": "In our tests of r²SCAN on nine mostly stiff crystals without moments, the gap's dE/d ln V was on average 1.0 eV from the measured one and its dE/dP 7 meV per GPa, though a soft crystal's error per GPa can be many times that."}, "notes": ["The remaining notes are on the crystal's structure and ground state.", "The gap of a halide in r²SCAN is typically 25 to 35% too narrow, by our tests."], "structure": {"cell": {"a": 6.813, "c": 3.976}, "sites": [["Ba", "1a", 0, 0, 0], ["Ba", "2d", "1/3", "2/3", 0.5], ["F", "3f", 0.4145, 0, 0], ["F", "3g", 0.7434, 0, 0.5]], "relaxed_in": "r²SCAN", "starting_structure": "a calculated one from the Open Quantum Materials Database"}, "values": {"gap_slope_with_pressure_meV_per_GPa": 34.9, "gap_slope_with_log_volume_eV": -2.39, "least_direct_gap_slope_with_log_volume_eV": -2.39, "hydrostatic_bulk_modulus_GPa": 68.4}, "measured": ["Measured on BaF2 (Fm-3m): bulk modulus 58.1 GPa (adiabatic).", "Measured on BaF2 (Fm-3m): bulk modulus 57 GPa."], "ground_state": {"method": "r²SCAN", "program": "dft", "energy_above_hull_meV_per_atom": 24, "band_gap_eV": 7.08, "magnetic_order": "none"}, "notes_on_the_results": {"notes": ["With 2% less and more volume (steps of 0.02 in ln V), and the shape and atoms relaxed, the pressure changes by +1.44 and −1.30 GPa, which is a bulk modulus of 68.4 GPa. Each 1% of volume changes a by 0.31% and c by 0.37%.", "The r²SCAN gap changes by +46 meV when squeezed and by −50 meV when stretched, so dE/d ln V is −2.39 eV and dE/dP is 34.9 meV per GPa.", "The gap stays direct, so the least direct gap has nearly the same slope.", "The remaining notes are on the crystal's structure and ground state.", "The crystal lies 24 meV per atom above another structure of this formula, a measured one (COD 9009004) in space group Fm-3m."]}, "run_times": {"this_property": ["r²SCAN relaxation in a fixed cell, 4 runs (9 atoms, 360 k-points): from 35 s to 57 s (both of those: 3 steps) on 4 vCPUs (Intel Xeon), summing to 2.7 min.", "r²SCAN relaxation in a fixed cell (9 atoms, 360 k-points, 1 step): 7 s on 16 vCPUs (AMD EPYC).", "r²SCAN single point with band energies, 3 runs (9 atoms, 96 k-points): from 23 s (bands at 45 k-points) to 24 s (bands at 44 k-points) on 4 vCPUs (Intel Xeon), summing to 71 s.", "Together these used 17 vCPU-minutes."]}}